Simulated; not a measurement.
{"property": "capture of carriers at a defect's level", "host": "monoclinic HfO₂", "formula": "HfO2", "space_group": "P2_1/c", "defect": "C on a site of O next to an interstitial H", "symbol": "C_O–H_i", "level": "(+2/+1)", "lies_on": "site 2 of O's 2 kinds (3 Hf at a mean 2.08 Å in the crystal)", "series": ["Capture at the levels of C_O–H_i in monoclinic HfO₂", "Capture at the (+2/+1) level of C_O in monoclinic HfO₂, alone and with a neighbouring defect", "Capture at the (+2/+1) level of H_i in monoclinic HfO₂, alone and with a neighbouring defect"], "method": "Every value is calculated by DFT, and not measured, in our plane-wave PAW DFT code. Each is under its method's name: the screened hybrid HSE06; DD-r²SCAN, which is r²SCAN with a share of 1/ε∞ = 0.22 of unscreened exact exchange; the middle-range hybrid HISS; or plain r²SCAN, whose gap is too narrow. The cell has 144 sites, on r²SCAN's lattice, with one mean-value k-point and smooth cutoffs centred on 510 eV (HSE06 and HISS) and 540 eV (DD-r²SCAN and r²SCAN). Each charge's start came from a search of many sites, shapes and spins in r²SCAN and HSE06, on an earlier build. HSE06 relaxed those starts. To find two states that a downhill path joins, one charge's structure is then given the other charge and relaxed. Each method relaxed both states at those spins, and followed each along the line through the minima, with closed shells kept unpolarised. Lower electronic states were searched for at both minima's structures, and not at the other points. The points take a looser SCF tolerance than the default, which moved a test's energy by under 0.2 meV. Where the carrier leaves its orbital on the defect, the difference of the two curves is extended as a straight line. Levels have Kumagai and Oba's correction (Phys. Rev. B 89, 195205), and count from that method's own band edges. The ions beyond the cell are added, as a second vibration that a point charge displaces, to the relaxation energies, Huang–Rhys factors, light, barriers and cross-sections. Cross-sections follow Alkauskas, Yan and Van de Walle (Phys. Rev. B 90, 075202), on each method's anharmonic curves. All take HSE06's electron–phonon coupling with the bands within 26 meV of the edge, uncorrected for the cell's charge, and a point charge's Sommerfeld factor at HSE06's harmonic mean mass. That analysis is by our own code. There is no spin–orbit coupling, dispersion term, vibrational entropy or narrowing of the gap by vibrations.", "lab_check": {"result": "This kind missed most of the marks that were set before it was compared with measurements. Only its levels passed. The figures are HSE06's, mostly for Si, Ge and GaN, and no gate oxide or silicon nitride was checked.", "levels": "Passed in HSE06 and DD-r²SCAN, and missed in the other two. 55 of 57 were found, and missed by 0.13 eV on average (10% of the gap), and by up to 0.67. DD-r²SCAN's missed by 0.13, HISS's by 0.18 and r²SCAN's by 0.28. Differences within a host missed by 0.14 eV, which is 90% of their mean size, though those over 0.2 eV had the right sign in 93% of pairs. The only three in oxides (Ga₂O₃ and ZnO) were all about 0.4 eV too shallow (34 to 71% of their depth). HSE06's gaps of GaN and AlN are 8% too narrow, and the other hybrids' 5 to 16% too wide. Oxides' gaps may be further off.", "relaxation_energies": "Missed. 20 were too large by 0.17 eV on average (53% of the measured mean), as an offset and not a factor, and the other hybrids' were larger still. In GaN about 0.07 eV of that comes from how the measured ones are defined. Changes within a host were good to 28%, and those over 0.1 eV had the right sign in 96% of pairs. Ten phonon energies were 37% too low, largely as they leave out the ions beyond the cell.", "light": "Missed. All 16 energies were too low, by 0.45 eV on average (17%; DD-r²SCAN's missed by 12% and HISS's by 11%) and by up to 1.3 in ZnO, though changes over 0.2 eV within a host all had the right sign. Ten widths in GaN were within 11% on average, but their order was unreliable.", "cross_sections": "Missed badly. 30 of 44 got a value. The 16 that release under three times their relaxation energy were off by a median factor of 10, and by up to 10⁵. The other 14 were off by a median factor of about 6,000, and by up to 10¹⁰ or more, nearly all too low, as were all 7 at attractive centres.", "barriers": "Missed. The cross-sections' own had a value for only 11, which missed by 0.02 eV on average, or as much as their size. Of the 16 classical barriers on the curves, 8 were under 0.1 eV, and the rest were 0.12 to 2.3 eV. So a high barrier or a small cross-section here doesn't show that the real capture is slow."}, "known_error": "A random sample, of 69 levels of 25 defects, was repeated in HSE06 in a cell about twice as large, at one k-point. In gaps over 2 eV the levels moved by 0.3% of the gap on average, the relaxation energies by 1.5% of their mean and the barriers by 5% of theirs. In narrower gaps those were 1.3%, 7% and 27%, the last mostly in a few cases. Cross-sections typically moved under twofold, but at worst by over 10⁵ (in Ge). By the later, fuller set of those repeats, about one in nine distances between the minima, and one in seven Huang–Rhys factors, moved by 10% or more. Searching 26 crossings in all coordinates changed their barriers by about 20% of their mean, and lowered 5 by over 0.1 eV. In a small cell, VASP's HSE06 repeated 172 sums of the two relaxation energies to 0.3% of their mean in the wider gaps, and to 0.5% in the narrower. In one more it ended in another electronic state, and was 55% higher. A barrier that rests on an extended curve is rough. Searching 61 defects again, with three times the random moves, found a lower state at 7 of their 183 stable charges (4%).", "definitions": "Q is the mass-weighted distance along the straight line from the higher charge's minimum (x = 0) to the lower's (x = 1). A charge's relaxation energy is its energy at the other's structure above its own minimum. Its phonon energy is from the cell's curvature along Q about that minimum, and its Huang–Rhys factor counts the phonons in its relaxation. A barrier on the curves is the least classical energy at which the two states meet, with the carrier at its band's edge. Tunnelling or a crossing off the line can make a real activation energy far lower, and a repulsive centre's field adds to it. Marcus's is (released − λ)²/4λ, for the mean relaxation energy λ, where the two are within twofold. A capture is inverted if it releases more than the final charge's relaxation energy. Light's energies are vertical ones, between the level and that band's edge. They're given where they lie in the gap and both charges keep the carrier on the defect, and don't show that it glows. A width is at half height, for a Gaussian. It takes one vibration along the line for all those in the cell, and so is narrower than they would give wherever soft and stiff ones both take part. A cross-section is for direct capture by many phonons alone, into one final structure, and is the coefficient over √(3kT/m), with the density-of-states mass. It leaves out capture through excited or hydrogen-like states, other vibrations, Auger capture and light, so a real one can be far larger. The carrier is taken to be in its band, though many oxides trap holes by themselves. A host's atom between the sites, with an empty site beside it, has sometimes just swung aside by about 1 Å, with its bonds whole. A small v is a vacancy.", "notes_with_values_in_HSE06_unless_they_name_another_method": ["In this host HSE06 traps a hole with no defect, about 0.11 eV from its band's edge. So a defect binds one only by as much as its level is deeper than that.", "Some of these results are doubtful; see the notes after them."], "band_gap_eV": {"HSE06": 5.72, "DD-r²SCAN": 6.58, "HISS": 6.58, "r²SCAN": 4.59}, "level_above_valence_band_eV": {"HSE06": 2.45, "DD-r²SCAN": 2.95, "HISS": 3.04, "r²SCAN": 1.74}, "distance_between_the_minima_u½Å": {"HSE06": 2.4, "DD-r²SCAN": 2.41, "HISS": 2.41, "r²SCAN": 2.35}, "longest_move_of_an_atom_Å": {"HSE06": 0.22, "DD-r²SCAN": 0.23, "HISS": 0.23, "r²SCAN": 0.22}, "part_of_each_relaxation_energy_from_ions_beyond_the_cell_eV": 0.28, "states": [{"charge": 2, "net_spin_μB": 1, "structure_in_HSE06": "One H lies between the sites, with 1 C at 1.09 Å, 3 O at 2.01 to 2.18 Å and 1 Hf at 2.29 Å. One C lies between the sites, with 1 H at 1.09 Å, 1 O at 1.38 Å and 3 Hf at 2.32 to 2.73 Å. A 3-fold site of O is empty, 1.82 Å from the H and 1.23 Å from the C. Those two atoms are 1.09 Å apart.", "relaxation_energy_eV": {"HSE06": 1.16, "DD-r²SCAN": 1.2, "HISS": 1.24, "r²SCAN": 1.09}, "phonon_energy_meV": {"HSE06": 37, "DD-r²SCAN": 37, "HISS": 38, "r²SCAN": 36}, "Huang_Rhys_factor": {"HSE06": 27.0, "DD-r²SCAN": 28.0, "HISS": 29.0, "r²SCAN": 26.0}}, {"charge": 1, "net_spin_μB": 0, "structure_in_HSE06": "One H lies between the sites, with 1 C at 1.08 Å, 4 O at 2.06 to 2.38 Å and 1 Hf at 2.39 Å. One C lies between the sites, with 1 H at 1.08 Å, 1 O at 1.51 Å and 3 Hf at 2.17 to 2.83 Å. A 3-fold site of O is empty, 1.67 Å from the H and 1.01 Å from the C. Those two atoms are 1.08 Å apart.", "relaxation_energy_eV": {"HSE06": 1.12, "DD-r²SCAN": 1.16, "HISS": 1.21, "r²SCAN": 1.06}, "phonon_energy_meV": {"HSE06": 35, "DD-r²SCAN": 35, "HISS": 36, "r²SCAN": 34}, "Huang_Rhys_factor": {"HSE06": 27.0, "DD-r²SCAN": 28.0, "HISS": 29.0, "r²SCAN": 26.0}}], "electron_capture": {"reaction": "C_O–H_i(+2) + e⁻ → C_O–H_i(+1)", "centre": "attractive", "energy_released_eV": {"HSE06": 3.27, "DD-r²SCAN": 3.63, "HISS": 3.53, "r²SCAN": 2.85}, "Marcus's_barrier_eV": {"HSE06": 0.99, "DD-r²SCAN": 1.27, "HISS": 1.09, "r²SCAN": 0.73}, "emitted_light_eV": {"HSE06": 2.15, "DD-r²SCAN": 2.47, "HISS": 2.33, "r²SCAN": 1.79}, "its_width_at_0_K_eV": {"HSE06": 0.53, "DD-r²SCAN": 0.54, "HISS": 0.56, "r²SCAN": 0.52}, "absorbed_light_that_frees_the_carrier_eV": {"HSE06": 4.43, "DD-r²SCAN": 4.83, "HISS": 4.78, "r²SCAN": 3.93}, "doubts_on_the_cross_section": "An attractive centre often captures much faster through its hydrogen-like states.", "direct_multiphonon_cross_section_at_300_K_cm²": {"HSE06": 9.3e-24, "DD-r²SCAN": "under 1e-24", "HISS": 1e-24, "r²SCAN": 2.6e-21}, "in_HSE06": {"coupling_eV_per_u½Å": 0.019, "coupling_taken_at": "C_O–H_i(+1)", "Sommerfeld_factor_at_300_K": 21.0, "coefficient_at_300_K_cm³_per_s": 8.7e-17, "cross_section_cm²": {"150 K": "under 1e-24", "450 K": 1.6e-22}, "its_activation_energy_near_300_K_eV": 0.15}}, "hole_capture": {"reaction": "C_O–H_i(+1) + h⁺ → C_O–H_i(+2)", "centre": "repulsive", "energy_released_eV": {"HSE06": 2.45, "DD-r²SCAN": 2.95, "HISS": 3.04, "r²SCAN": 1.74}, "Marcus's_barrier_eV": {"HSE06": 0.38, "DD-r²SCAN": 0.67, "HISS": 0.68, "r²SCAN": 0.1}, "emitted_light_eV": {"HSE06": 1.29, "DD-r²SCAN": 1.75, "HISS": 1.8, "r²SCAN": 0.65}, "its_width_at_0_K_eV": {"HSE06": 0.54, "DD-r²SCAN": 0.56, "HISS": 0.57}, "absorbed_light_that_frees_the_carrier_eV": {"HSE06": 3.57, "DD-r²SCAN": 4.12, "HISS": 4.25, "r²SCAN": 2.8}, "direct_multiphonon_cross_section_at_300_K_cm²": {"HSE06": 5.8e-22, "DD-r²SCAN": 1.3e-24, "HISS": 1e-24, "r²SCAN": 2.9e-19}, "its_range_among_the_hybrids_in_decades": 2.8, "in_HSE06": {"coupling_eV_per_u½Å": 0.011, "coupling_taken_at": "C_O–H_i(+2)", "Sommerfeld_factor_at_300_K": 0.0014, "coefficient_at_300_K_cm³_per_s": 3.8e-15, "cross_section_cm²": {"150 K": 1.4e-23, "450 K": 7.3e-21}, "its_activation_energy_near_300_K_eV": 0.16}}, "agreement_between_methods": {"the_level_lies": {"in the gap's lower half": "HSE06, DD-r²SCAN, HISS and r²SCAN"}, "the_lower_barrier_on_the_curves_is": {"the hole's": "HSE06, DD-r²SCAN, HISS and r²SCAN"}, "the_electron's_capture_is": {"inverted": "HSE06, DD-r²SCAN, HISS and r²SCAN"}, "the_hole's_capture_is": {"inverted": "HSE06, DD-r²SCAN, HISS and r²SCAN"}, "range_of_λ_among_the_hybrids_as_percent_of_its_mean": 7}, "atoms_in_HSE06": {"orbital_that_takes_the_carrier": "By Löwdin's projections at x = 0.5 and one k-point, which can make like atoms differ, it has 52% on C1 (mostly p), 15% on Hf3 (mostly d), 8% on O1 (mostly p) and 7% on Hf1 (mostly d), and 1% on the half of the atoms that is furthest from the defect.", "bonds_and_near_distances_that_change_most_Å_from_+2_to_+1": ["Hf3–C1 2.316 → 2.175", "O1–C1 1.384 → 1.508", "Hf1–C1 2.349 → 2.233", "Hf4–C1 2.728 → 2.834", "Hf3–O1 2.301 → 2.201", "Hf4–H1 2.289 → 2.388"], "columns": "atom | place at x = 0, in Å from the defect's middle | move to x = 1, in Å | moments at x = 0 and 1, in μB | Bader charges likewise", "nearest_atoms": ["H1 | -0.49 0.62 0.45 | 0.02 -0.04 -0.17 | 0.03 0.00 | -0.01 -0.06", "C1 | 0.20 -0.22 0.38 | 0.00 -0.05 -0.21 | 0.48 0.00 | -0.06 -0.56", "O1 | 0.09 -0.98 1.53 | -0.02 -0.04 -0.06 | 0.13 0.00 | -1.28 -1.24", "O2 | -2.01 1.76 1.10 | 0.02 -0.01 -0.01 | 0.00 0.00 | -1.41 -1.41", "O3 | 0.92 2.26 0.12 | 0.04 0.09 -0.02 | 0.04 0.00 | -1.34 -1.35", "Hf1 | 2.17 0.71 -0.50 | -0.06 -0.02 0.04 | 0.06 0.00 | 2.71 2.69", "Hf2 | -0.49 0.31 -2.82 | 0.00 -0.02 0.03 | 0.00 0.00 | 2.75 2.75", "Hf3 | -0.99 -2.13 -0.14 | 0.00 0.07 0.00 | 0.13 0.00 | 2.68 2.63", "Hf4 | -1.38 0.32 2.54 | 0.04 -0.03 -0.05 | 0.01 0.00 | 2.77 2.77", "O4 | -1.82 -0.90 -1.71 | -0.09 0.00 -0.04 | 0.02 0.00 | -1.42 -1.42", "O6 | -2.40 -0.84 0.91 | -0.06 0.01 0.00 | 0.01 0.00 | -1.41 -1.41", "O7 | -1.48 1.76 -1.51 | -0.01 0.01 -0.01 | 0.00 0.00 | -1.41 -1.41", "O8 | 0.37 1.38 2.79 | 0.02 -0.01 -0.02 | 0.00 0.00 | -1.35 -1.35"]}, "curves_in_HSE06": {"columns": "x | Q in u½Å | the cell's energy in eV above its own minimum, of C_O–H_i(+2) | of C_O–H_i(+1). Brackets mark a point that the curve leaves out, as one charge's electrons are changing their state there or before it, and a dash one that wasn't obtained.", "points": ["-1.64 | -3.92 | 2.603 | 5.647", "-1.21 | -2.90 | 1.405 | 4.030", "-0.80 | -1.91 | 0.606 | 2.699", "-0.39 | -0.94 | 0.145 | 1.628", "0.00 | 0.00 | 0.000 | 0.839", "0.25 | 0.60 | 0.057 | 0.472", "0.50 | 1.20 | 0.224 | 0.210", "0.75 | 1.80 | 0.498 | 0.052", "1.00 | 2.40 | 0.873 | 0.000", "1.41 | 3.38 | 1.688 | 0.139", "1.85 | 4.43 | 2.816 | 0.597", "2.31 | 5.53 | (4.006) | 1.395", "2.79 | 6.69 | – | 2.592"]}, "host_crystal": {"primitive_cell_Å": ["5.1136 0.0000 -0.0068", "0.0000 5.1816 0.0000", "-0.8647 0.0000 5.2237"], "supercell_matrix": [[-1, 2, -1], [1, 2, 1], [2, -1, -1]], "nearest_image_Å": 12.4, "means_over_directions_in_r²SCAN": {"optical_permittivity": 4.55, "static_permittivity": 17.6, "mean_longitudinal_optical_phonon_meV": 83}, "masses_of_one_band_and_valley_in_HSE06": {"electron": {"density_of_states": 1.6, "harmonic_mean": 1.3}, "hole": {"density_of_states": 3.1, "harmonic_mean": 2.7}}}, "notes_on_the_results": {"notes_with_values_in_HSE06_unless_they_name_another_method": ["In C_O–H_i(+2), C has left its site.", "C_O–H_i(+2) is never the lowest charge (a negative U), by at least 0.10 eV: +3 and +1 are equal at 2.55 eV from the valence band's edge.", "In C_O–H_i(+1), C has left its site."]}, "run_times": ["HSE06 relaxation and search for lower electronic states in our DFT code, 3 runs (145 atoms): 29 to 36 s each on one H200.", "HSE06 in our DFT code: both charges' relaxations, the points of both curves, and the searches for lower electronic states (145 atoms): 231 s on one H200.", "HSE06 relaxation of the perfect supercell, and band edges in the primitive cell, in our DFT code (144 atoms): 19 s on one H200.", "HSE06 electron–phonon couplings with the band edges in our DFT code (145 atoms): 163 s on one H200.", "DD-r²SCAN in our DFT code: both charges' relaxations, the points of both curves, and the searches for lower electronic states (145 atoms): 278 s on one H200.", "DD-r²SCAN relaxation of the perfect supercell, and band edges in the primitive cell, in our DFT code (144 atoms): 17 s on one H200.", "HISS in our DFT code: both charges' relaxations, the points of both curves, and the searches for lower electronic states (145 atoms): 336 s on one H200.", "HISS relaxation of the perfect supercell, and band edges in the primitive cell, in our DFT code (144 atoms): 49 s on one H200.", "r²SCAN in our DFT code: both charges' relaxations, the points of both curves, and the searches for lower electronic states (145 atoms): 951 s on 32 vCPUs (AMD EPYC).", "r²SCAN relaxation of the perfect supercell, and band edges in the primitive cell, in our DFT code (144 atoms): 20 s on 32 vCPUs (AMD EPYC)."]}